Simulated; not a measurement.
{"material": "I4/mmm TaNi₂(110) on Fm-3m Ag(111)", "family": "joints between two conductors", "design": {"substrate": "Ag", "film": "TaNi2", "fit": 1}, "method": "One abrupt interface between two stoichiometric slabs in vacuum, at 0 K, with the film strained to the substrate. Indices are on the axes of each space group's standard setting. Each crystal was relaxed beforehand in r²SCAN+rVV10 in VASP. The learned potential PET-MAD ranked its faces and endings, and with D3 chose the arrangement, and but for magnetic metals and some other magnets set the film's thinning and inner displacements and each slab's far face, which DFT holds as they are. r²SCAN+rVV10 in our DFT code (PAW, 480 eV, dipole correction) relaxed up to 6 Å on each side of the interface, and the same atoms of each slab alone, for up to three pairs of endings. The values are those of the pair with the highest work of separation less the cost of its two cuts, which is the potential's less what the bare slabs gain in DFT.", "check_against_measurements": {"summary": "The works were compared with published values for 30 pairs. The 6 pairs of solid elements, whose values rest on estimated surface energies, were 0.27 J/m² off (root mean square), but the 24 of a metal on a carbide, nitride or boride, mostly measured as liquid drops and then raised by 28% (the median by which the solid metals' calculated surface energies exceed their liquids' measured surface tensions), were 1.3 J/m² too high on average, and their differences hardly beat predicting none (1.15 against 1.26 J/m²). The work functions of 41 faces, nearly all of elements, were 0.31 eV off, and 0.11 eV too low on average. Works between other compounds, and the distance, are unchecked. About a fifth of the library was added after this comparison: most of its magnets, ordered alloys and semimetals, every crystal of over 24 atoms, and those with Pr, Nd or a noble gas.", "properties": {"work of separation": {"bar": "missed, with an error in a change of 1.18 J/m², against a bar of 0.45 and 1.44 for predicting no change", "least_change_taken_as_resolved": "1.45 J/m²"}, "contact potential": {"bar": "missed, with an error in a change of 0.41 eV, against a bar of 0.30 and 0.82 for predicting no change", "least_change_taken_as_resolved": "0.45 eV"}}}, "warnings": ["Nothing tests how far the two crystals would react in time, or whether this interface could be grown. Other faces, endings or oxygen contents can give very different values."], "substrate": {"formula": "Ag", "space_group": "Fm-3m", "lattice_lengths_A": [4.083, 4.083, 4.083], "face": "(111)", "cells_in_the_ending": 1, "outer_planes_before_relaxing": "Ag, Ag at 2.4 Å", "bare_work_function_eV": 4.51}, "film": {"formula": "TaNi2", "space_group": "I4/mmm", "lattice_lengths_A": [3.135, 3.135, 7.807], "face": "(110)", "cells_in_the_ending": 1, "outer_planes_before_relaxing": "TaNi₂, TaNi₂ at 2.2 Å", "on_the_relaxed_bare_face": "each element's outermost atom lies at a depth of 0.0 Å for Ta and 0.1 Å for Ni", "note": "The lattice lengths are the unstrained crystal's, and the bare levels the strained film's.", "bare_work_function_eV": 4.91}, "fit": "3 cells of TaNi₂(110) on 7 of Ag(111), with [3-31] along [2-31], in 50.5 Å² and 89 atoms; the film is strained by −0.5% and −2.2% in the plane and +1.1% along its normal", "values": {"work_of_separation_J_per_m2": 2.89, "shortest_distance_across_A": 2.58, "contact_potential_eV": 0.4}, "standard_errors": {}, "definitions": {"work_of_separation_J_per_m2": "The energy to part the interface into two relaxed slabs, with the film still strained.", "shortest_distance_across_A": "The shortest distance between an atom of the substrate and one of the film.", "contact_potential_eV": "The film's work function less the substrate's, on the bare faces that join."}, "search": ["the learned potential PET-MAD, with D3's dispersion, relaxed 32 placings, and has a work of separation of 3.13 J/m² for this one", "TaNi₂ ends, before relaxing and in one cell of its face, in TaNi₂, TaNi₂ at 2.2 Å"], "other_endings": [], "bonding": "shortest distance across 2.58 Å (Ni–Ag, the film's atom first); contacts within 1.17 times their covalent radii and 0.7 Å of both atoms' shortest: Ni–Ag 23.8 per nm² at 2.58–3.11 Å, Ta–Ag 15.8 per nm² at 2.70–3.33 Å", "structure": {"cell_A": [[-1.443, 7.5, 0.0], [-5.774, -5.0, 0.0], [0.0, 0.0, 36.0]], "symbols": "Ag Ag Ag Ag Ag Ag Ag Ag Ag Ag Ag Ag Ag Ag Ag Ag Ag Ag Ag Ag Ag Ag Ag Ag Ag Ag Ag Ag Ag Ag Ag Ag Ag Ag Ag Ta Ni Ni Ta Ni Ni Ta Ni Ni Ta Ni Ni Ta Ni Ni Ta Ni Ni Ta Ni Ni Ta Ni Ni Ta Ni Ni Ta Ni Ni Ta Ni Ni Ta Ni Ni Ta Ni Ni Ta Ni Ni Ta Ni Ni Ta Ni Ni Ta Ni Ni Ta Ni Ni", "substrate_atoms": 35, "positions_from_the_learned_potential_A": [[-4.33, -0.83, 6.52], [-4.33, -2.5, 8.88], [-2.89, -1.67, 11.23], [-4.29, -0.85, 13.6], [-4.31, -2.52, 16.06], [-5.77, 1.67, 6.52], [-5.77, -0.0, 8.88], [-4.33, 0.83, 11.23], [-5.78, 1.67, 13.59], [-5.81, -0.1, 15.81], [-2.89, 1.67, 6.52], [-2.89, -0.0, 8.88], [-1.44, 0.83, 11.23], [-2.91, 1.65, 13.6], [-2.9, 0.0, 16.07], [-4.33, 4.17, 6.52], [-4.33, 2.5, 8.88], [-2.89, 3.33, 11.23], [-4.34, 4.16, 13.61], [-4.36, 2.5, 15.98], [-5.77, -3.33, 6.52], [-7.22, 2.5, 8.88], [-5.77, 3.33, 11.23], [-5.77, -3.32, 13.63], [-7.18, 2.52, 15.98], [-1.44, 4.17, 6.52], [-1.44, 2.5, 8.88], [-5.77, -1.67, 11.23], [-1.45, 4.15, 13.5], [-1.53, 2.53, 15.91], [-1.44, -0.83, 6.52], [-2.89, 5.0, 8.88], [-1.44, 5.83, 11.23], [-1.44, -0.79, 13.58], [-2.79, 5.06, 15.81], [-2.22, 3.12, 29.48], [-4.16, 1.44, 29.41], [-1.72, 0.63, 29.41], [-0.78, 1.46, 27.26], [-2.72, -0.22, 27.29], [-3.17, 2.3, 27.28], [-2.22, 3.12, 25.04], [-4.15, 1.44, 25.04], [-1.74, 0.63, 25.04], [-0.78, 1.47, 22.84], [-2.72, -0.21, 22.88], [-3.19, 2.29, 22.77], [-2.21, 3.13, 20.52], [-4.14, 1.45, 20.51], [-1.72, 0.64, 20.71], [-0.76, 1.45, 18.38], [-2.66, -0.21, 18.63], [-3.13, 2.28, 18.33], [-3.66, -1.04, 29.48], [-5.6, -2.73, 29.41], [-4.61, 3.97, 29.41], [-3.66, 4.79, 27.26], [-5.6, 3.11, 27.29], [-4.62, -1.86, 27.28], [-3.66, -1.05, 25.04], [-5.59, -2.72, 25.04], [-4.62, 3.96, 25.04], [-3.66, 4.78, 22.8], [-5.6, 3.13, 22.79], [-4.63, -1.87, 22.87], [-3.67, -1.05, 20.67], [-5.59, -2.73, 20.67], [-4.62, 3.95, 20.54], [-3.72, 4.79, 18.33], [-5.62, 3.14, 18.32], [-4.67, -1.82, 18.56], [-6.55, 2.29, 29.48], [-2.71, 5.61, 29.41], [-6.05, -0.2, 29.41], [-5.11, 0.62, 27.26], [-1.27, 3.95, 27.29], [-1.73, 6.47, 27.28], [-6.55, 2.29, 25.04], [-2.7, 5.61, 25.04], [-6.07, -0.2, 25.04], [-5.12, 0.64, 22.79], [-1.26, 3.97, 22.76], [-1.76, 6.47, 22.79], [-6.55, 2.28, 20.55], [-2.71, 5.62, 20.53], [-6.06, -0.22, 20.45], [-5.06, 0.65, 18.3], [-1.28, 3.97, 18.23], [-1.74, 6.43, 18.36]], "relaxed_positions_A": [[-4.33, -0.83, 6.52], [-4.33, -2.5, 8.88], [-2.89, -1.67, 11.23], [-4.29, -0.85, 13.59], [-4.31, -2.54, 16.06], [-5.77, 1.67, 6.52], [-5.77, -0.0, 8.88], [-4.33, 0.83, 11.23], [-5.77, 1.67, 13.58], [-5.8, -0.11, 15.8], [-2.89, 1.67, 6.52], [-2.89, -0.0, 8.88], [-1.44, 0.83, 11.23], [-2.91, 1.66, 13.6], [-2.9, 0.01, 16.04], [-4.33, 4.17, 6.52], [-4.33, 2.5, 8.88], [-2.89, 3.33, 11.23], [-4.33, 4.17, 13.61], [-4.35, 2.51, 16.0], [-5.77, -3.33, 6.52], [-7.22, 2.5, 8.88], [-5.77, 3.33, 11.23], [-5.77, -3.33, 13.63], [-7.17, 2.49, 16.0], [-1.44, 4.17, 6.52], [-1.44, 2.5, 8.88], [-5.77, -1.67, 11.23], [-1.45, 4.15, 13.49], [-1.52, 2.52, 15.92], [-1.44, -0.83, 6.52], [-2.89, 5.0, 8.88], [-1.44, 5.83, 11.23], [-1.43, -0.79, 13.57], [-2.8, 5.06, 15.81], [-2.22, 3.13, 29.5], [-4.16, 1.45, 29.43], [-1.72, 0.64, 29.43], [-0.78, 1.46, 27.28], [-2.72, -0.21, 27.31], [-3.17, 2.31, 27.3], [-2.22, 3.13, 25.06], [-4.15, 1.45, 25.06], [-1.74, 0.63, 25.06], [-0.78, 1.47, 22.85], [-2.71, -0.2, 22.88], [-3.19, 2.29, 22.77], [-2.21, 3.13, 20.53], [-4.14, 1.45, 20.51], [-1.73, 0.64, 20.67], [-0.76, 1.45, 18.37], [-2.67, -0.21, 18.6], [-3.14, 2.28, 18.35], [-3.66, -1.04, 29.5], [-5.6, -2.72, 29.43], [-4.61, 3.97, 29.43], [-3.67, 4.8, 27.28], [-5.6, 3.12, 27.31], [-4.62, -1.86, 27.3], [-3.66, -1.04, 25.06], [-5.59, -2.72, 25.06], [-4.63, 3.97, 25.06], [-3.66, 4.78, 22.81], [-5.59, 3.14, 22.8], [-4.64, -1.87, 22.88], [-3.67, -1.04, 20.66], [-5.59, -2.73, 20.65], [-4.62, 3.95, 20.53], [-3.72, 4.79, 18.33], [-5.61, 3.14, 18.35], [-4.67, -1.83, 18.55], [-6.55, 2.29, 29.5], [-2.71, 5.61, 29.43], [-6.05, -0.19, 29.43], [-5.11, 0.63, 27.28], [-1.27, 3.95, 27.31], [-1.73, 6.48, 27.3], [-6.55, 2.29, 25.06], [-2.7, 5.62, 25.06], [-6.07, -0.2, 25.06], [-5.12, 0.64, 22.8], [-1.25, 3.97, 22.77], [-1.75, 6.46, 22.81], [-6.56, 2.28, 20.56], [-2.72, 5.62, 20.55], [-6.06, -0.21, 20.45], [-5.07, 0.65, 18.29], [-1.27, 3.97, 18.24], [-1.74, 6.42, 18.4]], "largest_force_eV_per_A": 0.028}, "run_times": ["structure search with the learned potential PET-MAD and D3 (89 atoms): 113 s on 16 vCPUs (AMD EPYC).", "r²SCAN+rVV10 relaxation of a slab in our DFT code, 3 runs (35 to 89 atoms): 89 to 476 s each on 16 vCPUs (Intel Xeon).", "r²SCAN+rVV10 single point of a slab in our DFT code, 3 runs (35 to 89 atoms): 111 to 642 s each on 16 vCPUs (Intel Xeon)."]}